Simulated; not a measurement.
{"formula": "Ba2RhBi6", "space_group": "P-3m1", "property": "orbital make-up of the electronic states", "method": {"name": "r²SCAN+rVV10, with Löwdin's projections of the states", "program": "our DFT code", "known_error": "In our tests on 61 crystals, our DFT code and VASP agreed within 0.05 eV on a centre and 1 point on a share nine times in ten, but another choice of orbitals often changes a share by 10 to 60% of itself, and typically moves a centre by 0.1 eV, or by 0.3 for an early metal's d and 0.7 for a metal's p."}, "notes": ["Our DFT code projects the states on free atoms' orbitals, made orthogonal by Löwdin's method, and our own script averages over energy, so counts and shares are approximate.", "A shell's centre is the mean energy of the middle 80% of its filled states, over all its element's atoms, and its marks are the means around their 10% and 90% points. Its count includes its share of the bonds, so a formally empty shell has one too.", "Energies are from the Fermi level, and states are counted down to −12 eV, or −17 for Ba 5p, Bi 6s and Bi 6p. A shell may have gaps between its marks, so its centre is a mean and needn't be a level. Weight in a distant band can pull a mark far out, and the centre too.", "Densities of states are of both spins, and are converged to about 5%, except beside narrow peaks and in dips. Those at the Fermi level are averaged over about 0.1 eV, so beside a steep edge they take in its tail.", "The rest of the states lies in shells that aren't named, such as most elements' outer s, or in no orbital, as between the atoms. Most metals' empty p shells aren't projected on, so their neighbours' counts and shares take in part of that weight.", "The empty d shell of Ba is projected on for the shares, and not for the counts.", "The d shell of Ba is wide enough to take in part of the neighbours' states, so its weight at the Fermi level can be too high.", "These states are calculated without spin–orbit coupling, which would split Ba 5p and Bi 6p."], "structure": {"cell": {"a": 7.319, "c": 6.096}, "sites": [["Ba", "2d", "1/3", "2/3", 0.2183], ["Rh", "1a", 0, 0, 0], ["Bi", "6i", 0.1683, 0.8317, 0.713]], "relaxed_in": "r²SCAN+rVV10", "starting_structure": "a calculated one from the Alexandria database"}, "values": {"filled_shells": {"Ba 5p": {"electrons_per_atom": 6.0, "centre_eV": -14.24, "lower_mark_eV": -14.4, "upper_mark_eV": -13.5}, "Rh 4d": {"electrons_per_atom": 8.5, "centre_eV": -2.59, "lower_mark_eV": -4.0, "upper_mark_eV": -1.2}, "Bi 6s": {"electrons_per_atom": 1.9, "centre_eV": -10.95, "lower_mark_eV": -12.3, "upper_mark_eV": -7.4}, "Bi 6p": {"electrons_per_atom": 3.5, "centre_eV": -2.7, "lower_mark_eV": -5.6, "upper_mark_eV": -0.7}}, "states_at_the_fermi_level_per_eV_per_atom": 0.45, "mean_states_per_eV_per_atom_in_ranges_from_the_fermi_level": {"−1.5 to 0 eV": 0.57, "−0.3 to 0 eV": 0.49, "0 to 0.3 eV": 0.58, "0 to 1.5 eV": 0.62}, "shares_at_the_fermi_level_percent": {"Bi 6p": 63, "Ba 5d": 15, "Rh 4d": 10, "Bi 6s": 6, "the rest": 6}, "states_at_the_fermi_level_per_eV_per_atom_of_its_element": {"Ba 5d": 0.3, "Rh 4d": 0.4, "Bi 6s": 0.043, "Bi 6p": 0.43}}, "ground_state": {"method": "r²SCAN+rVV10", "program": "our DFT code", "energy_above_hull_meV_per_atom": 77, "magnetic_order": "none"}, "notes_on_the_results": {"notes": ["Within 1.5 eV of the Fermi level the density of states, per eV and atom and averaged over about 0.1 eV, is highest (0.94) at the lower end of that range. Within 1.5 eV of the Fermi level it is lowest (0.37) at −0.85 eV."]}, "run_times": {"this_property": ["Our DFT code, r²SCAN+rVV10 single point with density of states, 2 runs (9 atoms, 6×6×6 k-mesh, 11×11×11 k-mesh for the density of states): 31 to 34 s each on 16 vCPUs (Intel Xeon).", "Of these, the runs added for the analysis of the shells (methods run: r²SCAN+rVV10) used 8.3 vCPU-minutes.", "Of these, the runs added for the analysis of the Fermi level (methods run: r²SCAN+rVV10) used 9.1 vCPU-minutes.", "A calculation may also rest on runs that weren't added for it."]}}